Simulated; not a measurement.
{"series": "Core levels after a step on bare Rh(111): MoO₂Cl₂ loses one Cl after another, the first as it arrives from the gas", "what_changes": "the number of ligands already lost", "about": "These values are gathered from the members' own records, and the series may have further members that aren't given here. A pair of members is compared in the methods that have both. The methods disagree on it if two put it in opposite orders, each by more than any stated margin, and it's otherwise too close to tell if one is within that margin. Signs are counted likewise. A percentage is null where the mean size is within the margin. Agreement between methods doesn't show that they're right.", "quantities": [{"quantity": "Mo 3d5/2 binding energy from the Fermi level, in eV", "methods_and_checks": ["Plane-wave PAW DFT in VASP 6.6.1, as the difference of total energies with and without a core hole, corrected on a surface for the hole's periodic images. Each functional takes the same structure, which r²SCAN+rVV10 in our DFT code relaxed, mostly from a learned potential's proposal. Each element's binding energies are tied to one measured line, so the functionals' agreement on their size shows little, and it's their changes between members that test them. The runs have a frozen core, and on our test molecules r²SCAN's 2p shifts of Al, Si, P and S were on average 6 to 7% larger than all-electron PySCF's, by up to 0.6 eV, and some metals' were off by as large a share or more. A small shift whose initial- and final-state parts nearly cancel can be off by a larger one. A member with unlike atoms of an element gives the sort that its note names. Unless the quantity names an element, that atom can be of another element from one member to the next, as the one that binds comes first. Outside metals each face has its own zero, its vacuum level, so a change of binding energy between faces includes that of their potentials, and spectra wouldn't show it as it stands. Members can differ in their site and coverage, and their own records have the known errors."], "members": [{"member": "0", "note": "3d5/2 of Mo in ClMoO2, bonded to 2 O and Cl, and to Rh of the surface; its sort is unchecked against measurements", "r²SCAN": 229.6, "RPBE": 229.42, "PBEsol": 229.38}, {"member": "1", "note": "3d5/2 of Mo in MoO2, bonded to 2 O, and to 3 Rh of the surface; its own record has a doubt; its sort is unchecked against measurements", "r²SCAN": 228.92, "RPBE": 228.78, "PBEsol": 228.74}], "agreement": {"margin": 0.1, "all methods": {"on_each_member's_sign": {"agree": 2, "disagree": 0}, "on_each_pair's_order": {"agree": 1, "disagree": 0}}, "RPBE against r²SCAN": {"on_each_member's_sign": {"agree": 2, "disagree": 0}, "on_each_pair's_order": {"agree": 1, "disagree": 0}, "mean_difference": -0.16, "mean_absolute_difference_as_percent_of_the_mean_size": 0.1, "mean_absolute_difference_in_changes_between_members_as_percent_of_their_mean_size": 5.9}, "PBEsol against r²SCAN": {"on_each_member's_sign": {"agree": 2, "disagree": 0}, "on_each_pair's_order": {"agree": 1, "disagree": 0}, "mean_difference": -0.2, "mean_absolute_difference_as_percent_of_the_mean_size": 0.1, "mean_absolute_difference_in_changes_between_members_as_percent_of_their_mean_size": 5.9}}}, {"quantity": "Cl 2p3/2 binding energy from the Fermi level, in eV", "methods_and_checks": ["Plane-wave PAW DFT in VASP 6.6.1, as the difference of total energies with and without a core hole, corrected on a surface for the hole's periodic images. Each functional takes the same structure, which r²SCAN+rVV10 in our DFT code relaxed, mostly from a learned potential's proposal. Each element's binding energies are tied to one measured line, so the functionals' agreement on their size shows little, and it's their changes between members that test them. The runs have a frozen core, and on our test molecules r²SCAN's 2p shifts of Al, Si, P and S were on average 6 to 7% larger than all-electron PySCF's, by up to 0.6 eV, and some metals' were off by as large a share or more. A small shift whose initial- and final-state parts nearly cancel can be off by a larger one. A member with unlike atoms of an element gives the sort that its note names. Unless the quantity names an element, that atom can be of another element from one member to the next, as the one that binds comes first. Outside metals each face has its own zero, its vacuum level, so a change of binding energy between faces includes that of their potentials, and spectra wouldn't show it as it stands. Members can differ in their site and coverage, and their own records have the known errors."], "members": [{"member": "0", "note": "2p3/2 of Cl, bonded to 3 Rh of the surface; its sort is unchecked against measurements", "r²SCAN": 198.51, "RPBE": 198.59, "PBEsol": 198.65}, {"member": "1", "note": "2p3/2 of Cl, bonded to 3 Rh of the surface; its own record has a doubt; its sort is unchecked against measurements", "r²SCAN": 198.53, "RPBE": 198.62, "PBEsol": 198.68}], "agreement": {"margin": 0.1, "all methods": {"on_each_member's_sign": {"agree": 2, "disagree": 0}, "on_each_pair's_order": {"agree": 0, "disagree": 0, "too_close_to_tell": 1}}, "RPBE against r²SCAN": {"on_each_member's_sign": {"agree": 2, "disagree": 0}, "on_each_pair's_order": {"agree": 0, "disagree": 0, "too_close_to_tell": 1}, "mean_difference": 0.085, "mean_absolute_difference_as_percent_of_the_mean_size": 0.0, "mean_absolute_difference_in_changes_between_members_as_percent_of_their_mean_size": null}, "PBEsol against r²SCAN": {"on_each_member's_sign": {"agree": 2, "disagree": 0}, "on_each_pair's_order": {"agree": 0, "disagree": 0, "too_close_to_tell": 1}, "mean_difference": 0.145, "mean_absolute_difference_as_percent_of_the_mean_size": 0.1, "mean_absolute_difference_in_changes_between_members_as_percent_of_their_mean_size": null}}}, {"quantity": "O 1s binding energy from the Fermi level, in eV", "methods_and_checks": ["Plane-wave PAW DFT in VASP 6.6.1, as the difference of total energies with and without a core hole, corrected on a surface for the hole's periodic images. Each functional takes the same structure, which r²SCAN+rVV10 in our DFT code relaxed, mostly from a learned potential's proposal. Each element's binding energies are tied to one measured line, so the functionals' agreement on their size shows little, and it's their changes between members that test them. The runs have a frozen core, and on our test molecules r²SCAN's 2p shifts of Al, Si, P and S were on average 6 to 7% larger than all-electron PySCF's, by up to 0.6 eV, and some metals' were off by as large a share or more. A small shift whose initial- and final-state parts nearly cancel can be off by a larger one. A member with unlike atoms of an element gives the sort that its note names. Unless the quantity names an element, that atom can be of another element from one member to the next, as the one that binds comes first. Outside metals each face has its own zero, its vacuum level, so a change of binding energy between faces includes that of their potentials, and spectra wouldn't show it as it stands. Members can differ in their site and coverage, and their own records have the known errors."], "members": [{"member": "0", "note": "1s of O in ClMoO2, bonded to Mo, and to Rh of the surface; its sort is unchecked against measurements", "r²SCAN": 529.9, "RPBE": 529.94, "PBEsol": 530.12}, {"member": "1", "note": "1s of O in MoO2, bonded to Mo, and to Rh of the surface; its own record has a doubt; its sort is unchecked against measurements", "r²SCAN": 529.39, "RPBE": 529.48, "PBEsol": 529.66}], "agreement": {"margin": 0.1, "all methods": {"on_each_member's_sign": {"agree": 2, "disagree": 0}, "on_each_pair's_order": {"agree": 1, "disagree": 0}}, "RPBE against r²SCAN": {"on_each_member's_sign": {"agree": 2, "disagree": 0}, "on_each_pair's_order": {"agree": 1, "disagree": 0}, "mean_difference": 0.065, "mean_absolute_difference_as_percent_of_the_mean_size": 0.0, "mean_absolute_difference_in_changes_between_members_as_percent_of_their_mean_size": 9.8}, "PBEsol against r²SCAN": {"on_each_member's_sign": {"agree": 2, "disagree": 0}, "on_each_pair's_order": {"agree": 1, "disagree": 0}, "mean_difference": 0.245, "mean_absolute_difference_as_percent_of_the_mean_size": 0.0, "mean_absolute_difference_in_changes_between_members_as_percent_of_their_mean_size": 9.8}}}, {"quantity": "shift from the substrate's own line, of a surface atom that the species has changed, in eV", "methods_and_checks": ["Plane-wave PAW DFT in VASP 6.6.1, as the difference of total energies with and without a core hole, corrected on a surface for the hole's periodic images. Each functional takes the same structure, which r²SCAN+rVV10 in our DFT code relaxed, mostly from a learned potential's proposal. Each element's binding energies are tied to one measured line, so the functionals' agreement on their size shows little, and it's their changes between members that test them. The runs have a frozen core, and on our test molecules r²SCAN's 2p shifts of Al, Si, P and S were on average 6 to 7% larger than all-electron PySCF's, by up to 0.6 eV, and some metals' were off by as large a share or more. A small shift whose initial- and final-state parts nearly cancel can be off by a larger one. A member with unlike atoms of an element gives the sort that its note names. Unless the quantity names an element, that atom can be of another element from one member to the next, as the one that binds comes first. Outside metals each face has its own zero, its vacuum level, so a change of binding energy between faces includes that of their potentials, and spectra wouldn't show it as it stands. Members can differ in their site and coverage, and their own records have the known errors."], "members": [{"member": "0", "note": "3d5/2 of surface Rh bonded to 9 Rh, and to O of the species; its sort is unchecked against measurements", "r²SCAN": -0.14, "RPBE": -0.16, "PBEsol": -0.16}, {"member": "1", "note": "3d5/2 of surface Rh bonded to 9 Rh, and to O of the species; its own record has a doubt; its sort is unchecked against measurements", "r²SCAN": -0.07, "RPBE": -0.09, "PBEsol": -0.09}], "agreement": {"margin": 0.1, "all methods": {"on_each_member's_sign": {"agree": 1, "disagree": 0, "too_close_to_tell": 1}, "on_each_pair's_order": {"agree": 0, "disagree": 0, "too_close_to_tell": 1}}, "RPBE against r²SCAN": {"on_each_member's_sign": {"agree": 1, "disagree": 0, "too_close_to_tell": 1}, "on_each_pair's_order": {"agree": 0, "disagree": 0, "too_close_to_tell": 1}, "mean_difference": -0.02, "mean_absolute_difference_as_percent_of_the_mean_size": 19.0, "mean_absolute_difference_in_changes_between_members_as_percent_of_their_mean_size": null}, "PBEsol against r²SCAN": {"on_each_member's_sign": {"agree": 1, "disagree": 0, "too_close_to_tell": 1}, "on_each_pair's_order": {"agree": 0, "disagree": 0, "too_close_to_tell": 1}, "mean_difference": -0.02, "mean_absolute_difference_as_percent_of_the_mean_size": 19.0, "mean_absolute_difference_in_changes_between_members_as_percent_of_their_mean_size": null}}}]}